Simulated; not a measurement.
{"fragment": "Ru(CH3)Cp(CO)2", "formula": "RuC8H8O2", "covered_by": "H*, 16 in the cell, or 10.1 a nm²", "abbreviations": {"Cp": "cyclopentadienyl, C5H5"}, "face": "Ru(0001)", "about": "Part of a network of reactions for the thermal atomic layer deposition of Ru on itself. The slab was cut from the crystal at rev-vdW-DF2's lattice (a = 2.711, c = 4.276 Å), and is 6.4 Å thick, with its lowest 50% of atoms held. In rev-vdW-DF2's tests of this slab with Cl, CO and an adatom, a finer k-mesh than the energies' moved an energy of adsorption by up to 0.01 eV (0.5%), a wider cell (where the site was the same) by 0.01 eV (0.6%), and more held layers by 0.07 eV (3.3%), where the percentages are of those energies' mean size.", "method": "Plane-wave PAW DFT in our DFT code. rev-vdW-DF2 made the structures and vibrations, from starts that learned potentials proposed, and r²SCAN+rVV10, optB88-vdW and RPBE are single points on those structures. optB88-vdW is close kin to rev-vdW-DF2, so their agreement shows little. RPBE has no dispersion, so it binds large fragments too weakly, to the slab and to each other. A star marks what is adsorbed. Energies are electronic, with no zero-point energy unless they say so. PET-MAD ran with D3 dispersion. The slab is Ru100, with its lowest 50 atoms held, in a cell of 1.59 nm² by 27.5 Å, with a dipole correction. Its k-mesh is 2×2 shifted for structures and 3×3 shifted for energies, which are extrapolated from a Gaussian smearing of 0.2 eV. Each energy had a search for lower electronic states. rev-vdW-DF2's also tested for a magnet, and the other methods have spin only where it found one. In a bond or a structure the slab's atoms are marked (s) and the layer's (l), and z is from the slab's highest atom under the layer alone. Atoms count as bonded within 1.22 times the sum of their covalent radii plus 0.1 Å, and hollows of different stacking aren't told apart. Wavenumbers are with the slab held still, so by the reduced mass the stretch of a bond to one of its atoms is too low, by up to about half where that atom is much the lighter. The layer is held still too, so the stretch of a heavy atom's bond to one of its light atoms can be several times too low. The layer's copies are spectators, and whatever the equation names is added to them. Every structure has that same count, which stay whole on the slab but are arranged anew, and its energy is taken against the layer alone, as its own search arranged it, which needn't be the lowest way. What is added can squeeze the spectators into the rest of a small cell, which can cost more than on a wide face at this coverage. Only a metal atom that is added, bare or in a complex, may bond to spectators, and not if one of its ligands is their like. Any other bond to one counts as another species, and so as another step. Whether such a layer would form, or last at a process's temperature, isn't tested here.", "the_layer_alone_in_rev-vdW-DF2": {"copies_by_their_bonds": {"H to 3 Ru": 16}}, "known_errors": ["Against 9 binding energies of H, O and small molecules on Ru, Rh and Ir, derived from measurements, the mean absolute error was 0.33 eV (29% of the mean size) in rev-vdW-DF2, 0.49 (43%) in r²SCAN+rVV10, 0.33 (29%) in optB88-vdW and 0.29 (25%) in RPBE. In rev-vdW-DF2, all of them were too strong. RPBE's error is mostly that of NH₃ and two alkanes, which it binds too weakly or not at all. In rev-vdW-DF2, 7 differences between them of over 0.2 eV (0.61 on average) were 25% off, and 100% had the right sign. So rev-vdW-DF2 missed our pass mark (0.2 eV and 25%, with differences under 50% off and 85% right in sign). Trends between faces are barely tested. No measured case had a halogen, a precursor or a large ligand, or was on Mo or a compound.", "In all 26 whole reactions that were checked against tabulated enthalpies (of metal halides, carbonyls and RuO₄), all four methods put the way from the gaseous precursor to the film too far uphill, by a mean 1.6 to 1.9 eV a molecule (47% to 57% of the mean size). Their spread doesn't show this error, and how it's shared among the steps is unknown.", "That check is of clean faces. Among spectators only two values were checked, water's binding among O on Ru and CO's barrier to burning among O on Rh (with 0.44 of a layer, against the measured 0.5), and the mean absolute error was 0.18 eV (20% of the mean size) in rev-vdW-DF2, 0.33 (37%) in r²SCAN+rVV10, 0.18 (21%) in optB88-vdW and 0.27 (30%) in RPBE. These are too few for a pass.", "A lower arrangement may exist. A fragment that is no step's reactant has seldom had such a start.", "Of 161 random states and tops on covered faces, a search twice as long from another seed found one lower by over 0.1 eV for 29 (18%), by 1.12 eV at most, and only a higher one for 25. It found one for 1 of the 2 that had none.", "In 14 random cases with no spin in the narrower cells, VASP's r²SCAN+rVV10 gave the saddles' heights over their two ends within 0.008 eV of this program's on average (1.0% of their mean size), and 0.04 eV at worst."], "search": "The learned potential PET-MAD relaxed 56 starts, and then 32 changes to the lowest. The starts brought the free molecule down onto the layer or into a hole in it, or took its poses from the clean face, so a lower form may lie behind a barrier. Another learned potential relaxed the lowest again. DFT relaxed 6 of the proposed structures.", "reaction": "Ru(CH3)Cp(CO)2(g) → Ru(CH3)Cp(CO)2*", "its_energy_eV": {"covered": {"rev-vdW-DF2": -2.5, "r²SCAN+rVV10": -2.97, "optB88-vdW": -2.35, "RPBE": -0.05, "range": "2.92 eV, 148% of their mean size (0.62 eV without RPBE)", "signs": "agree"}, "clean": {"rev-vdW-DF2": -2.83, "r²SCAN+rVV10": -3.33, "optB88-vdW": -2.64, "RPBE": -0.42}}, "rise_from_the_clean_face_eV": {"rev-vdW-DF2": 0.32, "r²SCAN+rVV10": 0.36, "optB88-vdW": 0.3, "RPBE": 0.37, "range": "0.07 eV, 21% of their mean size (0.06 eV without RPBE)", "signs": "agree"}, "entrance": "PET-MAD pressed the molecule through the layer onto the slab and lifted it off in several ways, and DFT relaxed only the highest point of the lowest one or two, with the height of its centre held and springs that keep its bonds from stretching far, which can raise it. A point whose layer then moved by over 0.8 Å is passed over, so the easiest way in may be lower. It lay 2.0 Å from the slab, and at -0.58 eV against the free molecule in rev-vdW-DF2. So no clear barrier over the gas was seen, but the potential may hide one further in. The layer moved by up to 0.3 Å in that relaxation, so a point further in may lie higher.", "in_rev-vdW-DF2": {"bonded": "Ru to 3 Ru; C to 3 Ru (×2); O to 1 Ru (×2)", "bonded_on_the_clean_face": "Ru to 3 Ru; C to 3 Ru (×2); O to 1 Ru (×2)", "bonds_to_the_slab_Å": {"Ru1–Ru(s)": [2.82, 2.85, 2.9], "C16–Ru(s)": [2.11, 2.23, 2.38], "O17–Ru(s)": [2.16], "C18–Ru(s)": [2.14, 2.22, 2.24], "O19–Ru(s)": [2.15]}, "own_bonds_Å": {"Ru1–C2": 2.2, "Ru1–C6": 2.36, "Ru1–C8": 2.34, "C6–C8": 1.43, "Ru1–C10": 2.25, "C8–C10": 1.42, "Ru1–C12": 2.23, "C10–C12": 1.45, "Ru1–C14": 2.32, "C6–C14": 1.43, "C12–C14": 1.42, "Ru1–C16": 1.98, "C16–O17": 1.25, "Ru1–C18": 2.0, "C18–O19": 1.26}, "bader_charge_e": -0.8, "bader_charges_e": {"Ru1": 0.7, "C2": -0.14, "C6": -0.11, "C8": -0.08, "C10": -0.08, "C12": -0.1, "C14": -0.09, "C16": 0.4, "O17": -1.06, "C18": 0.36, "O19": -1.06}, "work_function_eV": {"the_layer_alone": 5.28, "with_it": 4.47}, "wavenumbers_cm-1": "48 61 69 78 111 138 144 169 203 213 277 283 288 307 317 337 363 376 415 428 461 491 563 576 593 791 809 815 816 823 829 844 892 915 984 1007 1043 1049 1111 1195 1243 1342 1345 1377 1404 1407 1412 1420 1431 2975 3074 3097 3097 3136 3142 3152 3166", "to_the_nearest_spectators_Å": ["H4–H(l) 2.02", "H7–H(l) 2.08", "H7–H(l) 2.79"], "structure_Å": "Ru1 0.00 0.00 2.42; C2 1.63 1.02 3.50; H3 1.19 1.53 4.36; H4 2.11 1.75 2.86; H5 2.35 0.26 3.81; C6 -1.74 -1.48 3.02; H7 -2.31 -2.14 2.37; C8 -0.56 -1.85 3.73; H9 -0.04 -2.80 3.63; C10 -0.18 -0.75 4.54; H11 0.68 -0.73 5.21; C12 -1.12 0.32 4.33; H13 -1.11 1.29 4.81; C14 -2.10 -0.15 3.40; H15 -2.95 0.42 3.02; C16 -0.09 1.79 1.58; O17 -0.05 2.95 2.06; C18 1.57 -0.88 1.54; O19 2.56 -1.46 2.04; Ru(s) 0.20 -1.50 0.01; Ru(s) -1.18 0.89 0.02; Ru(s) 1.56 0.87 0.14; Ru(s) 0.22 3.28 -0.06; Ru(s) 2.98 -1.50 -0.06; H(l) 2.98 1.68 1.03; H(l) -3.87 -2.25 1.00; H(l) -2.49 -4.58 1.02"}, "doubts": ["Some of these results are doubtful; see the notes after them."], "notes_on_the_results": {"doubts": ["On PET-MAD 16 of 112 starts of Ru(CH3)Cp(CO)2* on the clean face broke up, so it may split as it lands. Its state is only the lowest that stayed whole."]}, "run_times": ["a search for a fragment's layers with the learned potential PET-MAD (138 atoms): 2,236 s on 16 vCPUs (AMD EPYC).", "anneals by molecular dynamics, and relaxations with a learned potential, and not DFT (116 atoms): 110 s on one shared H100.", "relaxations with a learned potential, and not DFT, 2 runs (116 to 135 atoms): 1 to 3 s each on one shared H100.", "rev-vdW-DF2 relaxation of a slab in our DFT code, 11 runs (116 to 135 atoms): 65 to 3,612 s each on 16 vCPUs (AMD EPYC, Intel Xeon).", "rev-vdW-DF2 single point on a slab in our DFT code, with a search for lower electronic states, 5 runs (116 to 135 atoms): 39 to 1,393 s each on 16 vCPUs (AMD EPYC, Intel Xeon).", "a search for a fragment's poses with the learned potential PET-MAD (119 atoms): 1,992 s on 16 vCPUs (Intel Xeon).", "a search for a fragment's poses among spectators with the learned potential PET-MAD (135 atoms): 1,352 s on 16 vCPUs (Intel Xeon).", "r²SCAN+rVV10 single point on a slab in our DFT code, with a search for lower electronic states, 3 runs (116 to 135 atoms): 326 to 979 s each on 16 vCPUs (AMD EPYC, Intel Xeon).", "optB88-vdW single point on a slab in our DFT code, with a search for lower electronic states, 3 runs (116 to 135 atoms): 128 to 208 s each on 16 vCPUs (AMD EPYC).", "RPBE single point on a slab in our DFT code, with a search for lower electronic states, 3 runs (116 to 135 atoms): 71 to 215 s each on 16 vCPUs (AMD EPYC, Intel Xeon).", "rev-vdW-DF2 force constants of an adsorbate by finite differences in our DFT code, 4 runs (135 atoms): 1,375 to 4,545 s each on 16 vCPUs (AMD EPYC, Intel Xeon).", "rev-vdW-DF2 relaxation with a molecule's height held in our DFT code, with the learned potential PET-MAD choosing the steps, 2 runs (135 atoms): 571 to 1,980 s each on 16 vCPUs (Intel Xeon)."]}